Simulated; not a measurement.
{"material": "amorphous Co₆₁B₃₄W₅", "nominal_atomic_percent": {"B": 34.0, "Co": 61.0, "W": 5.0}, "how_its_cells_were_made": "The learned potential PET-OMat-S 1.0 cooled 4 melts of about 100 atoms (starting temperature 2500 to 2600 K) at 69 to 70 K/ps, with its pressure corrected to DFT's, to 45% of their starting temperature, and then to 300 K in a few ps. VASP, in r²SCAN at one k-point, with collinear spin from a ferromagnetic start, then relaxed each glass's atoms and volume at 0 K. So fast a quench leaves more disorder than a real glass has, and the composition may really crystallise or unmix.", "cell": "Number 4 of 4. One cell's values scatter about the glass's.", "atoms_in_the_cell": {"B": 34, "Co": 62, "W": 5}, "structure": {"method": "A learned potential's quench, relaxed in r²SCAN by VASP.", "cubic_cell_side_angstrom": 9.746, "positions_angstrom": {"B": [[3.54, 0.97, 8.74], [8.67, 2.74, 2.7], [6.37, 3.97, 0.67], [4.6, 5.88, 5.96], [0.9, 0.97, 7.13], [8.0, 7.87, 9.1], [5.48, 8.76, 5.04], [6.87, 4.43, 8.82], [6.83, 7.07, 2.27], [6.77, 3.33, 3.63], [3.94, 7.37, 9.48], [0.44, 3.45, 5.35], [8.71, 9.6, 4.78], [1.32, 1.73, 5.65], [6.13, 3.18, 7.51], [4.29, 0.12, 5.94], [1.79, 8.48, 4.1], [4.31, 1.86, 5.47], [2.99, 4.05, 2.97], [6.99, 0.42, 2.39], [5.13, 8.9, 0.09], [2.12, 3.91, 1.4], [9.66, 5.93, 3.07], [7.37, 8.24, 7.42], [7.75, 5.7, 5.8], [8.83, 9.02, 2.2], [9.33, 6.66, 9.52], [3.27, 0.37, 2.53], [1.07, 7.44, 5.35], [2.81, 3.67, 7.54], [7.3, 1.69, 7.36], [5.55, 8.87, 7.07], [4.43, 1.66, 2.18], [0.92, 0.96, 0.67]], "Co": [[7.08, 0.06, 8.67], [3.64, 6.31, 7.76], [6.5, 2.51, 5.57], [6.28, 7.19, 6.02], [2.85, 0.65, 4.5], [5.27, 1.19, 7.36], [1.64, 0.03, 8.69], [8.96, 1.64, 6.04], [1.3, 7.59, 1.84], [0.66, 5.55, 8.09], [7.07, 9.73, 6.03], [4.44, 3.15, 8.65], [9.19, 9.24, 7.55], [3.14, 9.14, 0.71], [7.18, 6.01, 0.35], [5.88, 7.5, 8.59], [8.76, 7.04, 1.7], [2.28, 5.26, 6.21], [9.61, 8.0, 3.72], [0.95, 3.11, 7.24], [2.46, 3.14, 4.85], [4.68, 3.05, 3.76], [7.18, 8.69, 3.71], [7.0, 2.49, 9.24], [5.89, 5.25, 7.37], [4.38, 3.72, 6.25], [2.9, 1.66, 6.97], [0.68, 5.39, 1.06], [8.23, 4.53, 2.06], [5.09, 1.15, 0.16], [7.77, 1.42, 3.89], [4.91, 5.36, 9.58], [3.79, 5.29, 4.27], [8.56, 1.11, 1.44], [0.05, 5.61, 5.57], [9.56, 8.88, 0.25], [1.79, 6.37, 3.85], [2.22, 2.33, 9.46], [8.43, 3.85, 4.49], [0.84, 4.18, 3.28], [7.78, 6.25, 3.87], [1.15, 0.07, 2.45], [0.37, 2.88, 1.29], [8.11, 6.33, 7.75], [8.88, 4.27, 9.39], [3.36, 8.18, 2.99], [0.78, 9.5, 5.48], [5.15, 9.54, 2.14], [5.29, 7.12, 3.79], [6.13, 4.84, 4.95], [5.1, 7.34, 1.34], [4.17, 3.41, 1.24], [8.65, 7.76, 5.81], [6.39, 2.36, 1.96], [5.48, 0.78, 4.17], [2.45, 2.16, 2.47], [1.88, 7.2, 9.41], [0.41, 1.84, 3.84], [7.11, 8.7, 1.04], [3.8, 8.84, 8.02], [1.36, 7.74, 7.26], [2.53, 4.7, 9.25]], "W": [[3.16, 5.93, 1.68], [9.27, 1.71, 8.8], [5.72, 5.06, 2.43], [3.45, 7.83, 5.58], [8.25, 3.84, 7.01]]}}, "density": {"method": "The volume that VASP's r²SCAN gave after the learned potential's quench.", "known_error": "Against 31 measured amorphous metals it was 3% high on average, and its root-mean-square error in a change was 9%.", "g_per_cm3": 8.86}}